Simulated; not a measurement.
{"formula": "TiNbSbO6", "space_group": "P-1", "property": "Mössbauer parameters", "of": {"nucleus": "121Sb"}, "method": {"name": "r²SCAN", "program": "dft", "known_error": "In our tests its isomer shifts missed 16 measured ones by 0.5 mm/s on average, and its quadrupole couplings missed 83 measured ones of various elements, three of them Sb's, by 10% in the median."}, "notes": ["The parameters are for atoms at rest. Velocities are for the γ ray of 37.13 keV. The coupling is eQVzz, for the ground level's tabulated quadrupole moment Q of −543 mb (Stone, IAEA, INDC(NDS)-0833, 2021).", "The isomer shift is against InSb, from the density at the nucleus by a straight line that is fitted to the measured shifts of 16 sites. In our tests that line put InSb itself at +0.47 mm/s, and not at zero. How well it ranks similar crystals hasn't been tested.", "Spin–orbit coupling is left out, which can move the gradients at and beside Sb. In our tests it moved some heavy elements' by next to nothing, and Bi's in Bi₂Se₃ by over half.", "The remaining notes are on the crystal's structure and ground state.", "The gap in r²SCAN is typically 20 to 30% too narrow, by our tests."], "values": {"sites": {"Sb": {"isomer_shift_mm_per_s": -5.23, "quadrupole_coupling_mm_per_s": 15.53, "Vzz_1e21_V_per_m2": -35.4, "asymmetry": 0.35, "Vzz_axis": "along a"}}}, "structure": {"cell": {"a": 4.847, "b": 5.523, "c": 8.641, "alpha": 91.48, "beta": 106.28, "gamma": 90.81}, "sites": [["Ti", "2i", 0.0691, 0.3227, 0.152], ["Nb", "2i", 0.4107, 0.1816, 0.848], ["Sb", "2i", 0.3011, 0.7439, 0.5014], ["O", "2i", 0.0952, 0.9237, 0.7768], ["O", "2i", 0.1754, 0.4317, 0.7751], ["O", "2i", 0.2211, 0.6531, 0.0603], ["O", "2i", 0.3397, 0.1536, 0.0622], ["O", "2i", 0.3501, 0.4164, 0.3616], ["O", "2i", 0.4852, 0.0853, 0.6358]], "relaxed_in": "r²SCAN", "starting_structure": "a calculated one from the Materials Project"}, "ground_state": {"method": "r²SCAN", "program": "dft", "energy_above_hull_meV_per_atom": 7, "magnetic_order": "none"}, "notes_on_the_results": {"notes": ["By Löwdin's projections, Sb's valence shell holds 1.73 s and 1.79 p electrons, of which the p orbital along the axis of Vzz holds 0.80 electrons, and the two across it 0.50 each on average. These counts move charge from anions to cations, so they compare only between sites with like neighbours, and to about 0.03 electron. In our tests such counts followed large changes of a gradient, but not always those of about 10%. In a few test crystals an s electron was worth about −19 mm/s of shift, and a p electron +1."]}, "run_times": {"this_property": ["r²SCAN single point with electric field gradients (18 atoms, 192 k-points): 12 s on 16 vCPUs (AMD EPYC).", "r²SCAN single point (18 atoms, 192 k-points): 17 s on 16 vCPUs (AMD EPYC).", "Together these used 7.7 vCPU-minutes."]}}